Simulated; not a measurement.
{"formula": "SrZnO2", "space_group": "Pnma", "property": "vacancy", "of": {"defect": "Sr vacancy", "charge": 0}, "method": {"name": "r²SCAN supercell, relaxed in a fixed cell", "program": "dft", "known_error": "In 25 pure metals the vacancy's energy was 0.3 eV from the measured one on average and up to 1.1 eV off, and five vacancies other than O's in compounds with a gap were 0.2 to 1.1 eV too low; no alloy or metallic compound was checked, and of magnetic compounds only two oxides, whose O vacancies were 0.3 and 0.9 eV too high."}, "notes": ["It is in a supercell of 96 atoms that repeats every 11.6 Å.", "In the compound the chemical potential of Sr is at most its element's, and wherever it is lower, the vacancy costs less by as much.", "Only the neutral defect was calculated, though in a crystal with a gap a charged one may cost less.", "The remaining notes are on the crystal's structure and ground state.", "The gap in r²SCAN is typically 20 to 30% too narrow, by our tests."], "caution": "Some of these results are doubtful; see the notes after them.", "structure": {"cell": {"a": 5.818, "b": 3.337, "c": 11.331}, "sites": [["Sr", "4c", 0.1924, 0.25, 0.131], ["Zn", "4c", 0.2934, 0.25, 0.8688], ["O", "4c", 0.0489, 0.25, 0.7418], ["O", "4c", 0.2619, 0.25, 0.4585]], "relaxed_in": "r²SCAN", "starting_structure": "a measured one from the Crystallography Open Database"}, "values": {"formation_energy_with_its_atom_put_in_its_element_eV": 8.02, "the_same_with_no_atom_moved_eV": 9.46, "element_as": "fcc Sr (space group Fm-3m, ferromagnetic in r²SCAN, unlike the real metal; the moments lower that metal by about 8 meV per Sr atom)", "change_of_net_moment_muB": 0.2}, "ground_state": {"method": "r²SCAN", "program": "dft", "energy_above_hull_meV_per_atom": 0, "magnetic_order": "none"}, "notes_on_the_results": {"notes": ["Relaxing moves the nearest atoms: 7 O by 0.11 to 0.30 Å outwards; 1 Zn by 0.18 Å inwards. The only distance that shortens by 0.4 Å or more, to under 3.6 Å, is O–Sr, from 3.47 to 3.06 Å.", "The crystal's gap in r²SCAN is 2.78 eV, and the vacancy leaves 2.0 holes in the valence band or near it. Electrons or holes crowd the band of so small a cell, and an estimate of that, 0.04 eV, has been taken off the energy.", "Many real oxides, nitrides and halides trap a hole on one or two anions beside a cation's vacancy, and a functional without exact exchange tends to spread it. So such a vacancy's empty levels may lie much deeper in the gap, and nothing here shows that it is a shallow acceptor.", "A learned potential (PET-OMat) gave DFT its first guess, and found no other low minimum by pushing the atoms around this vacancy. From the undistorted crystal, DFT reached the same energy. Four further starting structures for DFT had a new bond between two of the vacancy's anions. Those gave no clearly lower form. Also relaxed: the same site from a starting structure with bonded anions, 1.18 eV higher (its largest move is O's 0.91 Å and its shortest new contact is O–O at 1.52 Å); the same site from a starting structure with bonded anions, 1.25 eV higher (its largest move is O's 0.92 Å and its shortest new contact is O–O at 1.52 Å); the same site from a starting structure with bonded anions, 1.41 eV higher (its largest move is O's 1.41 Å and its shortest new contact is O–O at 1.50 Å); the same site from a starting structure with bonded anions, 1.72 eV higher.", "The remaining notes are on the crystal's structure and ground state.", "Learned potentials relaxed some other structures of this formula and put them higher, and DFT didn't calculate them, so one may still be lower."]}, "run_times": {"this_property": ["The learned potential PET-OMat, relaxations of a supercell with a vacancy (95 atoms, 1 defect position): 75 s on 16 vCPUs (AMD EPYC).", "r²SCAN relaxation in a fixed cell, 9 runs (4 k-points): from 30 s (95 atoms, 4 steps) to 84 s (95 atoms, spin-polarised, 2 steps) on 16 vCPUs (AMD EPYC), summing to 8.3 min.", "r²SCAN single point, 14 runs (95 atoms, spin-polarised): from 36 s (4 k-points) to 3.4 min (16 k-points) on 16 vCPUs (AMD EPYC), summing to 14 min.", "r²SCAN single point, 2 runs (16 atoms): 9 s (24 k-points) and 12 s (96 k-points) on 4 vCPUs.", "Together these used 6.4 vCPU-hours.", "Its runs, timed or not, include those on the perfect crystal, but not any shared ones behind its element's energy."]}}